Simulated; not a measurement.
{"material": "Al0.75Sc0.25N with Zr on 6.25% of the cation sites and compensating vacancies on 2.08% of the cation sites, as a (0001) film at +3% biaxial strain", "series": ["Al0.75Sc0.25N with 3 X on cation sites and 1 cation vacancy, in a cell of 48 formula units, as a film at +3% strain: the element X changes", "Al0.75Sc0.25N with 3 Zr on cation sites and 1 cation vacancy, in a cell of 48 formula units, as a film: the strain changes"], "method": "Plane-wave PAW DFT in our DFT code, with static nuclei, in a neutral periodic cell of 48 formula units, Al32Sc12Zr3N48. Structures were searched with the learned potential PET-MAD, which also proposed the steps, and relaxed on r²SCAN+rVV10's forces at the k-point (¼, ¼, ¼). Values in r²SCAN, PBEsol and LDA are each relaxed again in that functional, on its own lattice, and HSE06's are single points on the r²SCAN+rVV10 structures. Energies, gaps and charges are taken on four k-points that include Γ, after a search for lower electronic states, which also tries spin in the main method, and in the others if the gap is narrow. A gap is between the last filled and the first empty level there, a defect's included. The smooth cutoff is centred at 570 eV, or 510 eV in HSE06. The film is a bulk cell with no surfaces, whose plane is held at this strain from the same composition's stress-free wurtzite phase (positive is tensile). Its height is free. The cations are in one fixed quasi-random arrangement. Coordinations are Hoppe's effective ones, with their weighted bond lengths. The dopants' and vacancies' sites aren't searched again in the reversed state, so it can differ in energy.", "known_errors": ["The checks against measurements give mean differences, for r²SCAN+rVV10 unless another method is named. Our marks were set beforehand. A value's is in brackets, and changes between compositions or stresses have to be within 50% of their size, with 80% going the right way.", "The polarisation, against the remanent one of AlScN, AlBN, AlYN, AlGdN, GaScN and ZnMgO films: 7% off on 15 values (mark 10%); the changes are 37% off; 6 of 6 go the right way. This met our marks.", "The steepest slope of a uniform reversal's energy against its polarisation, in stress-free cells, against alloy films' coercive fields: 4.0 times as large on 9 values (mark 50%). This missed our marks. In clamped AlScN it's 6 times. Films switch by nuclei and moving walls.", "That slope's relative changes, against those of coercive fields: the changes are 39% off; 12 of 14 go the right way. This met our marks.", "Barriers have no measured values. Other dopants weren't checked, nor the effects of vacancies.", "VASP's r²SCAN+rVV10 differs by 1% on 6 barriers (of 228 meV per formula unit on average).", "In undoped crystals, on 24 barriers (of 409 meV per formula unit on average), the differences from the RPA are 3% for r²SCAN+rVV10, 4% for r²SCAN, 8% for PBEsol, 4% for LDA and 2% for HSE06.", "The free path is searched twice, the second time harder, and the lower sound one is kept. ", "Our DFT code warns that the Berry phases' mesh is coarse, but 2×2×4 k-points changed 7 polarisations by 0.2% at most.", "Another quasi-random arrangement of the dopants changed 12 uniform barriers by 4% on average, and 19 meV per formula unit at most."], "starting_state": {"r²SCAN+rVV10": {"a_A": 3.374, "c_A": 4.732, "c_over_a": 1.403, "mean_u": 0.4234, "least_and_most_buckling_of_a_column_A": [0.05, 0.47], "volume_per_cation_site_A3": 23.33, "by_element": {"Al": {"coordination": 3.9, "bond_A": 1.924, "bader_charge_e": 2.49}, "Sc": {"coordination": 4.3, "bond_A": 2.123, "bader_charge_e": 1.9}, "Zr": {"coordination": 4.6, "bond_A": 2.123, "bader_charge_e": 2.33}, "N": {"coordination": 3.8, "bond_A": 1.969, "bader_charge_e": -2.28}}, "mean_stress_in_the_plane_GPa": 7.7}, "gap_eV": {"r²SCAN+rVV10": 2.71, "HSE06": 3.53}}, "uniform_reversal": {"by the layered hexagonal structure": {"motion": "Each buckled layer flattens, and buckles the other way.", "no_band_to_a_reversed_state": "In r²SCAN+rVV10 the reversed state had 1 of its 24 columns turn back. It ended with a mean buckling of 0.33 Å the reversed way, 2 columns flat, and its atoms 0.15 Å rms sideways from their sites."}}, "run_times": ["one route's r²SCAN+rVV10 relaxations and elastic bands in our DFT code, with starts and steps from PET-MAD (95 atoms): 227 s on 8 vCPUs (AMD EPYC 9755).", "r²SCAN+rVV10 single points in our DFT code, with a search for lower electronic states and Bader charges (95 atoms): 240 s on 8 vCPUs (AMD EPYC 9755).", "the phases, bands and saddle relaxed again in r²SCAN, in our DFT code, with steps from PET-MAD (95 atoms): 147 s on 8 vCPUs (AMD EPYC 9755).", "r²SCAN single points in our DFT code, with a search for lower electronic states (95 atoms): 98 s on 8 vCPUs (AMD EPYC 9755).", "the phases, bands and saddle relaxed again in PBEsol, in our DFT code, with steps from PET-MAD (95 atoms): 120 s on 8 vCPUs (AMD EPYC 9755).", "PBEsol single points in our DFT code, with a search for lower electronic states (95 atoms): 25 s on 8 vCPUs (AMD EPYC 9755).", "the phases, bands and saddle relaxed again in LDA, in our DFT code, with steps from PET-MAD (95 atoms): 103 s on 8 vCPUs (AMD EPYC 9755).", "LDA single points in our DFT code, with a search for lower electronic states (95 atoms): 24 s on 8 vCPUs (AMD EPYC 9755).", "HSE06 single points in our DFT code, with a search for lower electronic states (95 atoms): 16 s on one H100."]}